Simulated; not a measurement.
{"series": "Ions by the loss of Cp from FeCpCl(CO)ₙ, in the gas", "what_changes": "the number of CO ligands, n", "about": "These values are gathered from the members' own records, and the series may have further members that aren't given here. A pair of members is compared in the methods that have both. The methods disagree on it if two put it in opposite orders, each by more than any stated margin, and it's otherwise too close to tell if one is within that margin. Signs are counted likewise. A percentage is null where the mean size is within the margin. Agreement between methods doesn't show that they're right.", "quantities": [{"quantity": "the threshold at 0 K of dissociative attachment, with the electron on what is lost, in eV", "methods_and_checks": ["A threshold is the least energy that an electron has to bring for the parts at rest, with no barrier or resonance calculated, and a negative one means that the step gives out energy. Single points in PySCF, in a triple-zeta basis with diffuse functions (quadruple zeta for CCSD(T)), on ωB97X-D3(BJ) structures, with a shared spin–orbit shift and, unless the value is vertical, zero-point energy. A member may never have been made. Each ion has the lowest form that any start reached. Other isomers weren't searched for, and may lie lower. Thresholds of attachment aren't checked against measurements."], "members": [{"member": "e⁻ + FeCpCl → FeCl + Cp⁻", "note": "The methods disagree on the spin of FeCl: the quartet is lower in ωB97M-V, by up to 0.14 eV. The relaxed FeCl is taken as the sextet in every method.", "ωB97M-V": 2.13, "PBE0-D3(BJ)": 1.99, "r²SCAN-D4": 2.11, "B2GP-PLYP-D3(BJ)": 1.94, "CCSD(T)": 2.21}, {"member": "e⁻ + FeCpCl(CO) → FeCl(CO) + Cp⁻", "note": "The quintet of FeCpCl(CO) lies too close to its triplet to be sure of its spin. In the reference determinant of B2GP-PLYP-D3(BJ), FeCl(CO) is a mixture of spins (⟨S²⟩ is 4.22, against 3.75 for a pure quartet), which makes B2GP-PLYP-D3(BJ) less sure.", "ωB97M-V": 0.8, "PBE0-D3(BJ)": 0.64, "r²SCAN-D4": 0.96, "B2GP-PLYP-D3(BJ)": 0.94}, {"member": "e⁻ + FeCpCl(CO)2 → FeCl(CO)2 + Cp⁻", "note": "The methods disagree on the spin of FeCl(CO)2: the doublet is lower in r²SCAN-D4 and B2GP-PLYP-D3(BJ), by up to 0.22 eV. The relaxed FeCl(CO)2 is taken as the quartet in every method. In the reference determinant of B2GP-PLYP-D3(BJ), FeCl(CO)2 is a mixture of spins (⟨S²⟩ is 4.12, against 3.75 for a pure quartet), which makes B2GP-PLYP-D3(BJ) less sure.", "ωB97M-V": 0.84, "PBE0-D3(BJ)": 0.74, "r²SCAN-D4": 1.38, "B2GP-PLYP-D3(BJ)": 1.49}], "agreement": {"margin": 0.05, "all methods": {"on_each_member's_sign": {"agree": 3, "disagree": 0}, "on_each_pair's_order": {"agree": 2, "disagree": 0, "too_close_to_tell": 1}}, "PBE0-D3(BJ) against ωB97M-V": {"on_each_member's_sign": {"agree": 3, "disagree": 0}, "on_each_pair's_order": {"agree": 2, "disagree": 0, "too_close_to_tell": 1}, "mean_difference": -0.133, "mean_absolute_difference_as_percent_of_the_mean_size": 10.6, "mean_absolute_difference_in_changes_between_members_as_percent_of_their_mean_size": 4.5}, "r²SCAN-D4 against ωB97M-V": {"on_each_member's_sign": {"agree": 3, "disagree": 0}, "on_each_pair's_order": {"agree": 2, "disagree": 0, "too_close_to_tell": 1}, "mean_difference": 0.227, "mean_absolute_difference_as_percent_of_the_mean_size": 19.1, "mean_absolute_difference_in_changes_between_members_as_percent_of_their_mean_size": 42.1}, "B2GP-PLYP-D3(BJ) against ωB97M-V": {"on_each_member's_sign": {"agree": 3, "disagree": 0}, "on_each_pair's_order": {"agree": 2, "disagree": 0, "too_close_to_tell": 1}, "mean_difference": 0.2, "mean_absolute_difference_as_percent_of_the_mean_size": 26.0, "mean_absolute_difference_in_changes_between_members_as_percent_of_their_mean_size": 63.2}}}, {"quantity": "the threshold at 0 K of dissociative ionisation, in eV", "methods_and_checks": ["A threshold is the least energy that an electron has to bring for the parts at rest, with no barrier or resonance calculated, and a negative one means that the step gives out energy. Single points in PySCF, in a triple-zeta basis with diffuse functions (quadruple zeta for CCSD(T)), on ωB97X-D3(BJ) structures, with a shared spin–orbit shift and, unless the value is vertical, zero-point energy. A member may never have been made. Each ion has the lowest form that any start reached. Other isomers weren't searched for, and may lie lower. The check that follows covers only the members that are marked as within it. On 16 measured thresholds of dissociative ionisation (of halomethanes, three hydrides and three carbonyls), ωB97M-V is off by a mean of 0.25 eV (2.1%), which passes the limit of 3% that was set beforehand, as do its trends."], "members": [{"member": "e⁻ + FeCpCl → FeCl⁺ + Cp + 2 e⁻", "ωB97M-V": 11.73, "PBE0-D3(BJ)": 11.69, "r²SCAN-D4": 11.77, "B2GP-PLYP-D3(BJ)": 11.76, "CCSD(T)": 12.03}, {"member": "e⁻ + FeCpCl(CO) → FeCl(CO)⁺ + Cp + 2 e⁻", "note": "The quintet of FeCpCl(CO) lies too close to its triplet to be sure of its spin.", "ωB97M-V": 10.6, "PBE0-D3(BJ)": 10.58, "r²SCAN-D4": 11.23, "B2GP-PLYP-D3(BJ)": 10.63}, {"member": "e⁻ + FeCpCl(CO)2 → FeCl(CO)2⁺ + Cp + 2 e⁻", "ωB97M-V": 10.32, "PBE0-D3(BJ)": 10.35, "r²SCAN-D4": 11.33, "B2GP-PLYP-D3(BJ)": 11.02}], "agreement": {"margin": 0.05, "all methods": {"on_each_member's_sign": {"agree": 3, "disagree": 0}, "on_each_pair's_order": {"agree": 2, "disagree": 1}}, "PBE0-D3(BJ) against ωB97M-V": {"on_each_member's_sign": {"agree": 3, "disagree": 0}, "on_each_pair's_order": {"agree": 3, "disagree": 0}, "mean_difference": -0.01, "mean_absolute_difference_as_percent_of_the_mean_size": 0.3, "mean_absolute_difference_in_changes_between_members_as_percent_of_their_mean_size": 5.0}, "r²SCAN-D4 against ωB97M-V": {"on_each_member's_sign": {"agree": 3, "disagree": 0}, "on_each_pair's_order": {"agree": 2, "disagree": 1}, "mean_difference": 0.56, "mean_absolute_difference_as_percent_of_the_mean_size": 5.1, "mean_absolute_difference_in_changes_between_members_as_percent_of_their_mean_size": 68.8}, "B2GP-PLYP-D3(BJ) against ωB97M-V": {"on_each_member's_sign": {"agree": 3, "disagree": 0}, "on_each_pair's_order": {"agree": 2, "disagree": 1}, "mean_difference": 0.253, "mean_absolute_difference_as_percent_of_the_mean_size": 2.3, "mean_absolute_difference_in_changes_between_members_as_percent_of_their_mean_size": 47.5}}}, {"quantity": "the threshold at 0 K of dissociative attachment, with the electron on what remains, in eV", "methods_and_checks": ["A threshold is the least energy that an electron has to bring for the parts at rest, with no barrier or resonance calculated, and a negative one means that the step gives out energy. Single points in PySCF, in a triple-zeta basis with diffuse functions (quadruple zeta for CCSD(T)), on ωB97X-D3(BJ) structures, with a shared spin–orbit shift and, unless the value is vertical, zero-point energy. A member may never have been made. Each ion has the lowest form that any start reached. Other isomers weren't searched for, and may lie lower. Thresholds of attachment aren't checked against measurements."], "members": [{"member": "e⁻ + FeCpCl → FeCl⁻ + Cp", "ωB97M-V": 2.16, "PBE0-D3(BJ)": 2.2, "r²SCAN-D4": 2.13, "B2GP-PLYP-D3(BJ)": 2.28, "CCSD(T)": 2.39}, {"member": "e⁻ + FeCpCl(CO) → FeCl(CO)⁻ + Cp", "note": "The quintet of FeCpCl(CO) lies too close to its triplet to be sure of its spin. In ωB97M-V, FeCl(CO)⁻ is a mixture of spins (⟨S²⟩ is 2.46, against 2.00 for a pure triplet), and no energy is corrected for that.", "ωB97M-V": 1.17, "PBE0-D3(BJ)": 1.01, "r²SCAN-D4": 1.19, "B2GP-PLYP-D3(BJ)": 1.29}, {"member": "e⁻ + FeCpCl(CO)2 → FeCl(CO)2⁻ + Cp", "note": "In ωB97M-V, FeCl(CO)2⁻ is a mixture of spins (⟨S²⟩ is 2.47, against 2.00 for a pure triplet), and no energy is corrected for that.", "ωB97M-V": 0.81, "PBE0-D3(BJ)": 0.42, "r²SCAN-D4": 0.54, "B2GP-PLYP-D3(BJ)": 1.41}], "agreement": {"margin": 0.05, "all methods": {"on_each_member's_sign": {"agree": 3, "disagree": 0}, "on_each_pair's_order": {"agree": 2, "disagree": 1}}, "PBE0-D3(BJ) against ωB97M-V": {"on_each_member's_sign": {"agree": 3, "disagree": 0}, "on_each_pair's_order": {"agree": 3, "disagree": 0}, "mean_difference": -0.17, "mean_absolute_difference_as_percent_of_the_mean_size": 14.3, "mean_absolute_difference_in_changes_between_members_as_percent_of_their_mean_size": 31.9}, "r²SCAN-D4 against ωB97M-V": {"on_each_member's_sign": {"agree": 3, "disagree": 0}, "on_each_pair's_order": {"agree": 3, "disagree": 0}, "mean_difference": -0.0933, "mean_absolute_difference_as_percent_of_the_mean_size": 7.7, "mean_absolute_difference_in_changes_between_members_as_percent_of_their_mean_size": 21.5}, "B2GP-PLYP-D3(BJ) against ωB97M-V": {"on_each_member's_sign": {"agree": 3, "disagree": 0}, "on_each_pair's_order": {"agree": 2, "disagree": 1}, "mean_difference": 0.28, "mean_absolute_difference_as_percent_of_the_mean_size": 20.3, "mean_absolute_difference_in_changes_between_members_as_percent_of_their_mean_size": 35.6}}}]}